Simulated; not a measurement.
{"formula": "Mg2MnN3", "space_group": "Cmc2_1", "property": "altermagnetism and spin splitting", "method": {"name": "r²SCAN", "program": "dft", "known_error": "Its classing of a given order agreed with a second analysis for all 137 antiferromagnets in our tests, so it is as sure as the calculated order and structure."}, "notes": ["These values belong to the calculated collinear order, which may well not be the real one, and another order would have others.", "The remaining notes are on the crystal's structure and ground state.", "r²SCAN can choose the wrong magnetic order, or give one to a crystal that really has none."], "caution": "The crystal's structure or ground state is in some doubt; see the notes after the results.", "values": {"is_altermagnet": false, "largest_spin_moment_within_a_sphere_μB": 1.62, "best_other_order_less_best_altermagnet_meV_per_magnetic_atom": -76}, "structure": {"cell": {"a": 9.894, "b": 5.77, "c": 4.913}, "sites": [["Mg", "8b", 0.1635, 0.1692, 0], ["Mn", "4a", 0, 0.3344, 0.4911], ["N", "4a", 0, 0.372, 0.1222], ["N", "8b", 0.1478, 0.1852, 0.5686]], "relaxed_in": "r²SCAN", "starting_structure": "a calculated one from the Materials Project"}, "ground_state": {"method": "r²SCAN", "program": "dft", "energy_above_hull_meV_per_atom": 110, "magnetic_order": "antiferromagnetic", "kind_of_order_is_decided_in_this_method": false}, "notes_on_the_results": {"notes": ["In the calculated order, spins are parallel out to 3.11 Å, and opposed in all of the Mn–Mn pairs at 4.57 Å and in none at 4.91 Å. The real crystal's pattern can be another.", "It isn't an altermagnet, since a translation takes one spin's atoms to the other's, which makes the two spins' bands the same at every k-point. Of the orders that were searched, the best altermagnet lies 76 meV per Mn higher. That compares the best order of each sort on the structure and k-points of the search's rougher runs, and so leaves out what each gains by relaxing.", "The remaining notes are on the crystal's structure and ground state.", "The magnetic order is undecided, since the lowest states are too close to rank with confidence.", "The gap depends on the order: in r²SCAN and on the same k-points, another state, with a net moment of 2.0 μB per formula unit, has a gap that is 0.28 eV narrower.", "Without a U, the gap in r²SCAN of a compound with moments on an open d shell can be several times too narrow."]}}